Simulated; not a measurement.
{"formula": "FeCo3", "space_group": "P4/mmm", "property": "magnetocrystalline anisotropy and orbital moments", "method": {"name": "r²SCAN with spin–orbit coupling, in the projected form, by second variation, summed by tetrahedra", "program": "dft", "known_error": "On 20 ferromagnetic metals in our tests, given their measured structures and orders, it had the measured easy direction for 16 and the anisotropy constant within a factor of two for 10, but another order can reverse its sign. r²SCAN has no unique form for spins that can tilt. On 60 random magnets with small cells, in the DFT code but with smearing, older PAW data and coarser k-meshes, the spin–orbit part in its multicollinear form, which we trust less, differed from the projected form's by a median of 21%, and had the other sign for 6. In the projected form, second variation came within 10% of self-consistent runs for 56 of the 58 of those that had both."}, "notes": ["Spin–orbit coupling is added to the collinear state by second variation. In r²SCAN the spin moments within atomic spheres are Fe 2.91, Co1 1.92, Co2 1.95 μB. The magnetic atoms are taken to be those of Fe, Co1 and Co2.", "The anisotropy is for 0 K, and includes the dipolar energy. We haven't tested the orbital moments against measurements.", "An element's sites are numbered as they come in the structure.", "The remaining notes are on the crystal's structure and ground state.", "r²SCAN puts the magnetic metals Cr, Fe and Co too low in energy beside many of their compounds, so one that has been made can seem unstable, most of all where that element is among its competing phases.", "r²SCAN can give a metal moments that are too large, or that the real one lacks, and can choose the wrong order."], "caution": "The crystal's structure or ground state is in some doubt; see the notes after the results.", "values": {"anisotropy_constant_MJ_per_m3": -0.53, "anisotropy_energy_meV_per_magnetic_atom": -0.037, "easy_plane_at_right_angles_to": "c", "direction_is_clear_of_the_k_point_error": true, "field_that_turns_it_out_of_the_plane_T": 0.61, "spin_magnetisation_T": 2.17, "orbital_moments_μB": {"spins along c": {"Fe": 0.055, "Co1": 0.074, "Co2": 0.079}, "spins along a": {"Fe": 0.06, "Co1": 0.072, "Co2": 0.081}}}, "structure": {"cell": {"a": 2.473, "c": 7.252}, "sites": [["Fe", "1a", 0, 0, 0], ["Co", "1b", 0, 0, 0.5], ["Co", "2h", 0.5, 0.5, 0.261]], "relaxed_in": "r²SCAN", "starting_structure": "a calculated one from the Materials Project"}, "ground_state": {"method": "r²SCAN", "program": "dft", "energy_above_hull_meV_per_atom": 110, "magnetic_order": "ferromagnetic"}, "notes_on_the_results": {"notes": ["The spins lie in the plane at right angles to c. Along c they cost 0.0368 meV per magnetic atom more, so K = −0.53 MJ/m³, to within about 0.03 from the k-points and how they are summed.", "In meV per magnetic atom, the energy along a less that along c is made of −0.0326 from spin–orbit coupling in second variation with smearing, −0.0005 from removing the smearing and −0.0037 from the dipolar fields between the atoms (without a sample's shape). Half the change in each element's spin–orbit energy is Fe −0.0005, Co −0.0322. That splits what two elements cause together equally between them, and would add up to the first part if second order were exact.", "Orbital moments are means over a site's atoms, projected on orthogonalised (Löwdin) atomic orbitals, in second variation, and positive where parallel to the atom's spin.", "As a magnet it has no easy axis, and so no magnetic hardness.", "The dipolar part is summed over the spin density of the run without spin–orbit coupling. It leaves out each atom's field on itself, taking an atom to be all the points that lie nearest to it. With touching spheres as the atoms, it would be −0.0038 meV per magnetic atom, in place of −0.0037.", "In its projected form, r²SCAN sees the spin density only along the direction that is being tested, so a tilt of the spins away from that direction has no exchange field.", "The finest k-mesh has 30,375 points. The directions' energies are summed on it by tetrahedra, which have no smearing but converge more slowly with the k-mesh. The density, the spin and orbital moments and the elements' shares have a Gaussian smearing of 0.1 eV. The PAW data and the cutoff, of 561 eV, are the defaults of the DFT code.", "The remaining notes are on the crystal's structure and ground state.", "Another structure of this formula, one from the Materials Project in space group Pm-3m, lies 14 meV per atom below the crystal."]}, "run_times": {"this_property": ["r²SCAN single point (4 atoms, 1,125 k-points, spin-polarised): 16 s on 4 vCPUs (Intel Xeon).", "NumPy and SciPy, dipolar sum over the spin density: 2 s on 4 vCPUs (Intel Xeon).", "r²SCAN single point with force-theorem magnetic anisotropy, continued from the converged state, 2 runs (4 atoms, 1,125 k-points, spin-polarised): 2.1 min (9,000-point k-mesh for the non-self-consistent bands) and 3.8 min (30,375-point k-mesh for the non-self-consistent bands) on 4 vCPUs (Intel Xeon).", "Together these used 25 vCPU-minutes."]}}